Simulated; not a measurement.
{"formula": "KTlSb2O4", "space_group": "C2", "property": "band gap", "method": {"name": "HSE06, without phonons or spin–orbit coupling, but for the values that name the coupling", "program": "dft", "known_error": "In our tests on 31 oxides and halides of Zn, Cd, Ga, In, Ge, Sn or Sb, HSE06's gap was nearly always narrower than the measured one, by 0.55 eV on average."}, "notes": ["The change that spin–orbit coupling makes to the gap is from HSE06 made self-consistent with it.", "Coordinates of k are in the reciprocal axes of the conventional cell."], "structure": {"cell": {"a": 7.478, "b": 9.854, "c": 5.485, "beta": 125.96}, "sites": [["K", "2a", 0, 0, 0], ["Tl", "2b", 0, 0.2792, 0.5], ["Sb", "2a", 0, 0.5542, 0], ["Sb", "2b", 0, 0.7293, 0.5], ["O", "4c", 0.1976, 0.6757, 0.9693], ["O", "4c", 0.2015, 0.6111, 0.4692]], "relaxed_in": "r²SCAN", "starting_structure": "a calculated one from the Open Quantum Materials Database"}, "values": {"band_gap_eV": 2.71, "gap_type": "indirect", "valence_top_at": "Γ", "conduction_bottom_at": "zone-boundary point k = (0, 1, 0)", "least_direct_gap_eV": 3.04, "least_direct_gap_at": "zone-boundary point k = (0, 1, 0)", "band_gap_with_spin_orbit_eV": 2.66, "least_direct_gap_with_spin_orbit_eV": 3.0}, "ground_state": {"method": "r²SCAN", "program": "dft", "energy_above_hull_meV_per_atom": 20, "band_gap_eV": 2.17, "band_gap_with_spin_orbit_eV": 2.12, "magnetic_order": "none"}, "run_times": {"this_property": ["HSE06 single point with band energies, 2 runs (8 atoms): 14 s (3×3×3 k-mesh, bands at 1 k-point) and 28 s (60 k-points, bands at 2 k-points) on 16 vCPUs (Intel Xeon).", "HSE06+SOC single point with band energies (8 atoms, 3×3×3 k-mesh, bands at 1 k-point): 37 s on 16 vCPUs (Intel Xeon).", "Together these used 21 vCPU-minutes."]}}